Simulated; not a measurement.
{"fragment": "SiO", "formula": "SiO", "covered_by": "Si*, 24 in the cell, or 17.7 a nm²", "face": "Mo₃Si(110)", "about": "Part of a network of reactions for the thermal atomic layer deposition of Mo3Si on itself. The slab was cut from the crystal at rev-vdW-DF2's lattice (a = 4.891 Å), and is 6.7 Å thick, with its lowest 44% of atoms held and Si outermost. In rev-vdW-DF2 it had the lowest surface energy of 15 endings of 5 low-index faces that aren't polar, each in its smallest cell, at chemical potentials midway between those of the film's equilibria with its two neighbouring solids. In rev-vdW-DF2's tests of this slab with Cl, CO and an adatom, a finer k-mesh than the energies' moved an energy of adsorption by up to 0.008 eV (0.5%), a wider cell (where the site was the same) by 0.005 eV (0.3%), and more held layers by 0.05 eV (3.1%), where the percentages are of those energies' mean size.", "method": "Plane-wave PAW DFT in our DFT code. rev-vdW-DF2 made the structures and vibrations, from starts that learned potentials proposed, and r²SCAN+rVV10, optB88-vdW and RPBE are single points on those structures. optB88-vdW is close kin to rev-vdW-DF2, so their agreement shows little. RPBE has no dispersion, so it binds large fragments too weakly, to the slab and to each other. A star marks what is adsorbed. Energies are electronic, with no zero-point energy unless they say so. PET-MAD ran with D3 dispersion. The slab is Mo48Si24, with its lowest 32 atoms held, in a cell of 1.35 nm² by 25 Å, with a dipole correction. Its k-mesh is 2×2 shifted for structures and 3×3 shifted for energies, which are extrapolated from a Gaussian smearing of 0.2 eV. Each energy had a search for lower electronic states. rev-vdW-DF2's also tested for a magnet, and the other methods have spin only where it found one. In a bond or a structure the slab's atoms are marked (s) and the layer's (l), and z is from the slab's highest atom under the layer alone. Atoms count as bonded within 1.22 times the sum of their covalent radii plus 0.1 Å, and hollows of different stacking aren't told apart. Wavenumbers are with the slab held still, so by the reduced mass the stretch of a bond to one of its atoms is too low, by up to about half where that atom is much the lighter. The layer is held still too, so the stretch of a heavy atom's bond to one of its light atoms can be several times too low. The layer serves as the surface. Its atoms stay near their places in the lowest arrangement found in which all touch the slab, and none of the slab's moves by over about 1.8 Å. Each energy is taken against that layer alone. Whatever the equation names is added to the whole layer. Whether such a layer would form, or last at a process's temperature, isn't tested here.", "the_layer_alone_in_rev-vdW-DF2": {"copies_by_their_bonds": {"Si to 1 Si": 7, "Si to 3 Mo and 2 Si": 5, "Si to 2 Mo and 2 Si": 4, "Si to 1 Mo": 3, "Si to 2 Mo and 1 Si": 2, "Si to 3 Mo and 1 Si": 2, "Si to 3 Mo and 3 Si": 1}, "contacts_of_bonding_length_between_copies": {"Si–Si": 40}}, "known_errors": ["Against 9 binding energies of H, O and small molecules on Ru, Rh and Ir, derived from measurements, the mean absolute error was 0.33 eV (29% of the mean size) in rev-vdW-DF2, 0.49 (43%) in r²SCAN+rVV10, 0.33 (29%) in optB88-vdW and 0.29 (25%) in RPBE. In rev-vdW-DF2, all of them were too strong. RPBE's error is mostly that of NH₃ and two alkanes, which it binds too weakly or not at all. In rev-vdW-DF2, 7 differences between them of over 0.2 eV (0.61 on average) were 25% off, and 100% had the right sign. So rev-vdW-DF2 missed our pass mark (0.2 eV and 25%, with differences under 50% off and 85% right in sign). Trends between faces are barely tested. No measured case had a halogen, a precursor or a large ligand, or was on Mo or a compound.", "No measured case had B, Si, P, a bare cluster or a C–C scission, and the error in an energy of formation grows with each atom.", "That check is of clean faces. Among spectators only two values were checked, water's binding among O on Ru and CO's barrier to burning among O on Rh (with 0.44 of a layer, against the measured 0.5), and the mean absolute error was 0.18 eV (20% of the mean size) in rev-vdW-DF2, 0.33 (37%) in r²SCAN+rVV10, 0.18 (21%) in optB88-vdW and 0.27 (30%) in RPBE. These are too few for a pass.", "A lower arrangement may exist. A fragment that is no step's reactant has seldom had such a start.", "Of 161 random states and tops on covered faces, a search twice as long from another seed found one lower by over 0.1 eV for 29 (18%), by 1.12 eV at most, and only a higher one for 25. It found one for 1 of the 2 that had none.", "In 14 random cases with no spin in the narrower cells, VASP's r²SCAN+rVV10 gave the saddles' heights over their two ends within 0.008 eV of this program's on average (1.0% of their mean size), and 0.04 eV at worst."], "search": "The learned potential PET-MAD relaxed 40 starts, and then 16 changes to the lowest. Another learned potential relaxed the lowest again, with more starts. DFT relaxed 5 of the proposed structures.", "reaction": "SiO(g) → SiO*", "its_energy_eV": {"covered": {"rev-vdW-DF2": -2.69, "r²SCAN+rVV10": -3.15, "optB88-vdW": -2.71, "RPBE": -2.22, "range": "0.93 eV, 35% of their mean size (0.46 eV without RPBE)", "signs": "agree"}, "clean": {"rev-vdW-DF2": -2.7, "r²SCAN+rVV10": -3.11, "optB88-vdW": -2.52, "RPBE": -2.16}}, "rise_from_the_clean_face_eV": {"rev-vdW-DF2": 0.01, "r²SCAN+rVV10": -0.04, "optB88-vdW": -0.19, "RPBE": -0.06, "range": "0.20 eV, of values near zero (0.20 eV without RPBE)", "signs": "too near zero to tell"}, "in_rev-vdW-DF2": {"bonded": "O to 1 Si; Si to 2 Si", "bonded_on_the_clean_face": "O to 1 Si; Si to 3 Mo and 3 Si", "bonds_to_the_slab_Å": {"O1–Si(l)": [1.67], "Si2–Si(l)": [2.54, 2.57]}, "own_bonds_Å": {"O1–Si2": 1.7}, "bader_charge_e": -0.67, "bader_charges_e": {"O1": -1.62, "Si2": 0.95}, "work_function_eV": {"the_layer_alone": 4.65, "with_it": 4.67}, "structure_Å": "O1 0.00 0.00 3.79; Si2 0.41 1.58 4.26; Si(l) 0.48 -1.02 2.56; Si(l) 2.19 2.00 2.46; Si(l) -1.52 2.62 2.97"}, "notes_on_the_results": {"doubts": ["SiO* moves an atom of the slab or the layer by 1.46 Å, so it doesn't simply lie on the face as that was cut."]}, "run_times": ["a search for a fragment's layers with the learned potential PET-MAD (104 atoms): 2,033 s on 16 vCPUs (AMD EPYC).", "anneals by molecular dynamics, and relaxations with a learned potential, and not DFT (96 atoms): 96 s on one shared H100.", "relaxations with a learned potential, and not DFT, 2 runs (96 to 98 atoms): 3 to 11 s each on one shared H100.", "rev-vdW-DF2 relaxation of a slab in our DFT code, 10 runs (96 to 98 atoms): 92 to 278 s each on 16 vCPUs (AMD EPYC, Intel Xeon).", "rev-vdW-DF2 single point on a slab in our DFT code, with a search for lower electronic states, 4 runs (96 to 98 atoms): 51 to 782 s each on 16 vCPUs (AMD EPYC, Intel Xeon).", "a search for a fragment's poses with the learned potential PET-MAD (98 atoms): 266 s on 16 vCPUs (Intel Xeon).", "r²SCAN+rVV10 single point on a slab in our DFT code, with a search for lower electronic states, 2 runs (96 to 98 atoms): 280 to 341 s each on 16 vCPUs (AMD EPYC, Intel Xeon).", "optB88-vdW single point on a slab in our DFT code, with a search for lower electronic states, 2 runs (96 to 98 atoms): 64 to 88 s each on 16 vCPUs (AMD EPYC).", "RPBE single point on a slab in our DFT code, with a search for lower electronic states, 2 runs (96 to 98 atoms): 63 s each on 16 vCPUs (Intel Xeon).", "rev-vdW-DF2 force constants of an adsorbate by finite differences in our DFT code (98 atoms): 684 s on 16 vCPUs (Intel Xeon)."]}